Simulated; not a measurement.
{"formula": "AgMgF3", "space_group": "Pnma", "property": "relaxed structure and formation energy", "method": {"name": "r²SCAN", "program": "dft", "known_error": "On oxides and halides in our tests, it missed measured formation enthalpies by 0.07 eV per atom and volumes by 1% on average. Its competing phases and elements may have used one too. Put on one zero, their energies agreed within 0.13 meV per atom in nine of ten, but about one magnetic run in fifty ended in another state."}, "notes": ["A learned potential took the relaxation's first steps, and DFT finished it. No distortion of lower symmetry was looked for, except any that an order of spins or orbitals brings, so the crystal may be unstable against one.", "The hull is built from a list of measured and predicted phases of these elements, in the same method. Most of those were relaxed by a learned potential and then loosely by DFT, which in a few left the potential's cell as it was.", "In our tests the cohesive energies of 22 transition metals missed by 0.4 eV per atom on average, and a compound carries its elements' errors in proportion.", "A label such as F1 counts that element's sites, in the structure's order.", "The formation energy is relative to fcc Ag, hcp Mg and F₂ molecules.", "r²SCAN puts Cu's and Ag's filled d levels too high, so such a compound's gap is typically 1 to 2 eV too narrow, and can close."], "structure": {"cell": {"a": 5.539, "b": 7.773, "c": 5.53}, "sites": [["Ag", "4c", 0.015, 0.25, 0.5044], ["Mg", "4a", 0, 0, 0], ["F", "4c", 0.4925, 0.25, 0.4299], ["F", "8d", 0.2307, 0.5364, 0.2694]], "relaxed_in": "r²SCAN", "before_relaxation": {"source": "a calculated one from the Alexandria database", "space_group": "Pnma", "cell": {"a": 5.611, "b": 7.99, "c": 5.602}, "sites": [["Ag", "4c", 0.017, 0.25, 0.5004], ["Mg", "4a", 0, 0, 0], ["F", "4c", 0.4889, 0.25, 0.4543], ["F", "8d", 0.2046, 0.5228, 0.2955]]}}, "values": {"formation_energy_eV_per_atom": -2.776, "energy_above_hull_meV_per_atom": 0, "cohesive_energy_eV_per_atom": 4.22, "band_gap_eV": 2.75, "gap_is_direct": true, "least_direct_gap_eV": 2.75, "density_g_per_cm3": 5.28, "volume_Å3_per_atom": 11.9, "magnetic_order": "none", "dimensions_of_bonding": 3, "is_polar": false, "nearest_neighbours_Å": {"Mg–F": 1.98, "Ag–F": 2.41}, "neighbours": {"Ag": "9 F at 2.41 to 2.92 Å [3 more F at 3.12 to 3.13 Å]", "Mg": "6 F at 1.98 Å [MgF₆ octahedron]", "F1": "2 Mg at 1.98 Å (157° apart) and 2 Ag at 2.41 and 2.68 Å", "F2": "2 Mg at 1.98 Å (161° apart) and 3 Ag (1 at 2.48, 1 at 2.62 and 1 at 2.84 Å)"}, "shortest_distances_of_other_pairs_Å": {"Ag–Mg": 3.32, "Ag–Ag": 3.88, "Mg–Mg": 3.89}, "lowest_mixture_of_other_formulas": [{"formula": "MgF2", "space_group": "P4_2/mnm", "share_of_atoms": 0.6, "formation_energy_eV_per_atom": -3.835, "structure_is_from": "the Materials Project"}, {"formula": "AgF", "space_group": "P6_3/mmc", "share_of_atoms": 0.4, "formation_energy_eV_per_atom": -1.159, "structure_is_from": "our own calculations"}], "energy_above_that_mixture_meV_per_atom": -11}, "notes_on_the_results": {"notes": ["Through its 9 F, Ag shares faces with 2 Mg, edges with 6 Ag and 6 Mg, and corners with 6 Ag. Through its 6 F, Mg shares faces with 2 Ag, edges with 6 Ag, and corners with 6 Mg (Mg–F–Mg 157 to 161°).", "The AgF in the mixture lies 20 meV per atom below a measured form, which is in space group Fm-3m (COD 9008598).", "Another structure of this formula, one from the Materials Project in space group R-3c, lies 1 meV per atom above the crystal, which counts as a tie, and has nearly the same volume.", "No moments survive from a start with parallel spins.", "The band gap is direct, at Γ."]}, "run_times": {"relaxation_and_ground_state": ["The learned potential PET-MAD, first guess at the structure, which DFT may not use (20 atoms): 14 s on 4 vCPUs (AMD EPYC).", "r²SCAN single point, 2 runs (20 atoms): 13 s (36 k-points, spin-polarised) and 19 s (150 k-points) on 4 vCPUs (AMD EPYC).", "r²SCAN relaxation (20 atoms, 36 k-points, 7 steps): 24 s on 4 vCPUs (AMD EPYC).", "r²SCAN single point with band energies (20 atoms, 36 k-points, bands at 70 k-points): 12 s on 16 vCPUs (AMD EPYC).", "r²SCAN single point with band energies (20 atoms, 36 k-points, bands at 14 k-points): 11 s on 4 vCPUs (AMD EPYC).", "Together these used 8.6 vCPU-minutes."]}}